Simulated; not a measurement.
{"formula": "Cs3AuHCl", "space_group": "P2_1/m", "property": "Bader charges", "method": {"name": "r²SCAN+rVV10, with Bader's analysis of the density", "program": "our DFT code", "known_error": "In our tests on over 100 crystals, our DFT code's and VASP's mean charges of an element differed by 0.01 e in the median, and by about 0.3 e at most, in perchlorates, where our DFT code's match a calculation with all the electrons."}, "notes": ["A Bader charge is not an oxidation state: in a salt it's usually smaller, and in an alloy it also counts how the atoms share the space.", "Our own script averages the atoms' charges, and gives any maximum of the density on a bond between two like atoms of a non-metal or metalloid to those atoms.", "The values leave out spin–orbit coupling.", "The remaining notes are on the crystal's structure and ground state.", "In our tests on compounds of Rh, Ir, Pd, Pt or Au with oxygen or a halogen, the gap in r²SCAN+rVV10 was typically 30 to 50% narrower than HSE06's, which may itself be too wide."], "caution": "The crystal's structure or ground state is in some doubt; see the notes after the results.", "structure": {"cell": {"a": 8.334, "b": 4.699, "c": 12.398, "beta": 102.48}, "sites": [["Cs", "2e", -0.061, 0.25, 0.324], ["Cs", "2e", 0.2762, 0.25, 0.9841], ["Cs", "2e", 0.4517, 0.25, 0.3288], ["Au", "2e", 0.8518, 0.25, 0.8212], ["H", "2e", 0.625, 0.25, 0.1398], ["Cl", "2e", 0.2626, 0.25, 0.5516]], "relaxed_in": "r²SCAN+rVV10", "starting_structure": "a calculated one from the Alexandria database"}, "values": {"mean_charges_e": {"Cs": 0.8, "Au": -0.79, "H": -0.75, "Cl": -0.85}, "mean_basin_volumes_Å3": {"Cs": 40.1, "Au": 49.6, "H": 20.8, "Cl": 39.2}}, "ground_state": {"method": "r²SCAN+rVV10", "program": "our DFT code", "energy_above_hull_meV_per_atom": 67, "magnetic_order": "none"}, "notes_on_the_results": {"notes": ["The basins leave out 3% of the cell, where the density is under 0.001 electrons per bohr³.", "The remaining notes are on the crystal's structure and ground state.", "The crystal's relaxation moved far from the starting structure."]}, "run_times": {"this_property": ["Our DFT code, r²SCAN+rVV10 single point with Bader charges (12 atoms, 80 k-points): 13 s on 16 vCPUs (Intel Xeon)."]}}